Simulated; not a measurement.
{"molecule": "Se(NH2)(NEtMe)", "what": "The cross section and rate for the ionisation of amido(ethylmethylamido)selenium by electrons, with its polarisability, in the gas", "formula": "C3H10N2Se", "ligands": {"NH2": "amido", "NEtMe": "ethylmethylamido"}, "about": "Each species is calculated as one molecule in vacuum, in its lowest form found. Molecules are chosen to fill series, and some have never been made.", "series": ["The ions of M(NH2)(NEtMe), in the gas", "The ions of Se(NEtMe)X, in the gas", "The ions of Se(NH2)X, in the gas", "The ions of Se(NH2)₂₋ₙ(NEtMe)ₙ, in the gas"], "method": {"structure": "The lowest form found of the neutral, a singlet, from starts that the learned potential OrbMol-v2 proposed. It was relaxed in ωB97X-D3(BJ), in PySCF.", "cross_section": "The binary-encounter-Bethe (BEB) model of Kim and Rudd (Phys. Rev. A 50, 3954), a formula with no fitted constant, on the binding and kinetic energies of Hartree–Fock orbitals from PySCF 2.15.1. Those are in def2-TZVP. The level with the largest share (95%) of the orbital that ωB97X-D3(BJ)'s ion lacks is moved to ωB97M-V's vertical ionisation energy, as is any that lies above that, and the others keep Hartree–Fock's energies, which are often too deep. The rates depend strongly on those levels, so they're rougher than the peak. It's the total over all the ions that a collision gives, but leaves out excitation followed by autoionisation. Orbitals of like energies are listed together. Atoms beyond Ne have that basis uncontracted, and SBKJC core potentials, after Huo and Kim (Chem. Phys. Lett. 319, 576). Ionisation from those cores is left out.", "on_G₀W₀'s_levels": "The same sum, on ωB97X-D3(BJ)'s orbitals in that basis, with their binding energies from PySCF's G₀W₀ (density-fitted, by analytic continuation), and with no level moved. Each estimates a band of the photoelectron spectrum, without spin–orbit coupling, though beyond about 20 eV a real band often breaks up into satellites. Levels that DFT puts deeper than 40 eV only keep DFT's energies, and are marked so. A level's make-up is Löwdin's, in the free atoms' orbitals.", "dipole_and_polarisability": "ωB97M-V without its VV10 term, in PySCF, with all electrons in x2c-TZVPPall and diffuse functions. The polarisability is the electronic part alone, from the dipole in small static fields."}, "checks_against_measurements": ["On 13 measured peak cross sections of main-group molecules (etchants, CO2 and halides of Si, Ga, Ge and Sn), BEB on Hartree–Fock's levels is off by a mean of 1.54 Å² (20.6%), and it misses the limits that were set beforehand (20% in values, 50% in their differences, and 85% of those with the right sign). Its mean signed error is -9.8%, and its largest is 3.71 Å². Its differences between related molecules are 38% off, and 10 of the 11 that are clearly not zero have the right sign. On those 13, BEB on G₀W₀'s levels is off by 22.7%, and misses the limits too. On 7 more (alcohols, oxides of nitrogen and C2H2), which are too few to judge, the two are off by 12.5% and 20.6%, or 16.1% and 19.5% with a rough value for SiMe4.", "The rates, and the cross sections away from the peak, aren't checked.", "On 240 measured photoelectron bands up to 20 eV, of 50 small closed-shell molecules with no metal (matched in order), G₀W₀ is off by a mean of 0.24 eV (1.6%) and at most 1.0 eV, which passes the limit of 3% that was set beforehand. On 58 measured first bands of closed shells, many with heavy atoms, G₀W₀ is off by a mean of 0.15 eV (1.3%) and at most 0.5 eV, which passes the limit of 3% that was set beforehand. Radicals' aren't checked.", "On 16 measured polarisabilities (of hydrides, halides, three metallocenes and OsO4), ωB97M-V is off by a mean of 0.31 Å³ (3.6%), which passes the limit of 6% that was set beforehand, as do its trends. It had no case like this one, so this counts as unchecked."], "vertical_ionisation_energy_eV": {"ωB97M-V": 8.47, "PBE0-D3(BJ)": 8.35, "r²SCAN-D4": 8.24, "B2GP-PLYP-D3(BJ)": 8.42, "CCSD(T)": 8.52}, "Hartree–Fock_orbitals_[binding_eV,kinetic_eV,electrons]": [[8.9, 19.8, 2, "moved to the ionisation energy"], [10.1, 43.3, 2], [10.7, 38.1, 2], [13.0, 32.7, 2], [13.4, 35.5, 2], [13.6, 31.4, 2], [14.2, 30.0, 2], [14.7, 30.9, 2], [15.5, 26.6, 2], [16.7, 31.6, 4], [17.3, 24.9, 2], [18.1, 34.3, 2], [21.0, 34.5, 2], [23.6, 33.2, 2], [24.9, 30.1, 2], [27.4, 36.5, 2], [31.3, 46.8, 2], [33.2, 42.3, 2], [305.7, 435.9, 6], [423.5, 602.0, 4]], "BEB_cross_section_Å²": {"10 eV": 0.405, "12 eV": 1.25, "15 eV": 2.86, "20 eV": 6.41, "30 eV": 11.7, "50 eV": 16.0, "70 eV": 16.9, "100 eV": 16.4, "200 eV": 12.9, "500 eV": 7.49, "1000 eV": 4.53}, "its_peak": {"eV": 72, "Å²": 16.9}, "BEB_rate_coefficient_for_Maxwellian_electrons_m³_per_s": {"kT = 2 eV": {"value": 6.4e-16, "with_the_methods'_highest_and_lowest_ionisation_energies": [6.2e-16, 7.1e-16]}, "kT = 3 eV": {"value": 4.3e-15, "with_the_methods'_highest_and_lowest_ionisation_energies": [4.2e-15, 4.6e-15]}, "kT = 5 eV": {"value": 2.5e-14, "with_the_methods'_highest_and_lowest_ionisation_energies": [2.4e-14, 2.6e-14]}, "kT = 10 eV": {"value": 1.2e-13, "with_the_methods'_highest_and_lowest_ionisation_energies": [1.2e-13, 1.2e-13]}}, "on_G₀W₀'s_levels": {"G₀W₀_levels_[binding_eV,kinetic_eV,electrons,make-up]": [[8.6, 20.3, 2, "92% Se 4p"], [9.0, 44.6, 2, "70% N 2p"], [9.9, 41.1, 2, "74% N 2p"], [12.1, 32.0, 2, "36% C 2p, 31% H 1s"], [12.7, 34.0, 4, "53% C 2p, 26% H 1s"], [13.3, 30.3, 2, "43% C 2p, 30% H 1s"], [13.8, 31.3, 2, "30% C 2p, 26% N 2p"], [14.5, 27.0, 2, "57% C 2p, 31% H 1s"], [15.3, 31.7, 2, "38% C 2p, 32% N 2p"], [15.6, 32.6, 2, "49% C 2p, 26% N 2p"], [16.0, 25.6, 2, "49% C 2p, 21% H 1s"], [16.8, 34.6, 2, "62% N 2p, 30% H 1s"], [18.8, 36.2, 2, "26% H 1s, 22% C 2p"], [21.0, 36.6, 2, "33% C 2s, 29% H 1s"], [22.1, 28.9, 2, "32% Se 4s, 25% N 2p"], [24.0, 37.4, 2, "53% C 2s, 25% H 1s"], [27.0, 47.2, 2, "56% N 2s, 23% H 1s"], [28.2, 41.6, 2, "44% N 2s"], [279.7, 435.5, 6, "99% C 1s", "DFT's"], [392.3, 601.4, 4, "100% N 1s", "DFT's"]], "BEB_cross_section_Å²": {"10 eV": 0.52, "12 eV": 1.53, "15 eV": 3.62, "20 eV": 7.78, "30 eV": 13.7, "50 eV": 18.2, "70 eV": 19.0, "100 eV": 18.3, "200 eV": 14.2, "500 eV": 8.23, "1000 eV": 4.96}, "its_peak": {"eV": 70, "Å²": 19.0}, "BEB_rate_coefficient_for_Maxwellian_electrons_m³_per_s": {"kT = 2 eV": 7.9e-16, "kT = 3 eV": 5.3e-15, "kT = 5 eV": 3e-14, "kT = 10 eV": 1.4e-13}, "agreement": "Its first level, at 8.57 eV, is 1% above ωB97M-V's vertical ionisation energy without its spin–orbit shift. Its peak is 12% above that on Hartree–Fock's levels, and its rate at kT = 3 eV is 23% above theirs."}, "in_ωB97M-V": {"dipole_moment_D": 1.25, "mean_polarisability_Å³": 12.7}, "atoms_in_ωB97X-D3(BJ)_Å": "Se 0.000 0.000 0.000; N -1.589 0.885 -0.296; H -1.460 1.872 -0.473; H -2.143 0.459 -1.026; C 0.946 1.281 2.856; C -0.322 0.449 2.734; N -0.235 -0.593 1.706; C -1.301 -1.581 1.832; H 1.817 0.634 3.041; H 0.853 1.992 3.692; H 1.139 1.856 1.938; H -0.506 -0.072 3.690; H -1.202 1.100 2.558; H -2.307 -1.136 1.705; H -1.166 -2.367 1.076; H -1.252 -2.044 2.832", "run_times": ["ωB97X-D3(BJ) relaxations of a neutral species, with its vibrations, and its single points in four functionals and with spin–orbit coupling, and its ions at that structure, its Hartree–Fock orbitals and its dipole in small fields, in PySCF (16 atoms): 537 s on 8 vCPUs (AMD EPYC).", "ωB97X-D3(BJ) single points of a neutral and its cation, with the neutral's Hartree–Fock orbitals and G0W0 levels, in PySCF (16 atoms): 121 s on 4 vCPUs (AMD EPYC)."]}